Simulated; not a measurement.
{"formula": "LaAu2In2", "space_group": "P4/nmm", "property": "Bader charges", "method": {"name": "r²SCAN, with Bader's analysis of the density", "program": "our DFT code", "known_error": "In our tests on over 100 crystals, our DFT code's and VASP's mean charges of an element differed by 0.01 e in the median, and by about 0.3 e at most, in perchlorates, where our DFT code's match a calculation with all the electrons."}, "notes": ["Sites are numbered by element in the order of the structure's list, and are given only where an element's atoms differ by 0.05 e or more.", "A Bader charge is not an oxidation state: in a salt it's usually smaller, and in an alloy it also counts how the atoms share the space.", "Our own script averages the atoms' charges, and gives any maximum of the density on a bond between two like atoms of a non-metal or metalloid to those atoms.", "Electrons between the atoms, as in an electride, count as an atom's unless the density has a maximum there.", "The values leave out spin–orbit coupling."], "caution": "The crystal's structure or ground state is in some doubt; see the notes after the results.", "values": {"mean_charges_e": {"La": 1.64, "Au": -1.15, "In": 0.34}, "charges_of_unlike_sites_e": {"Au1": -0.97, "Au2": -1.33}, "mean_basin_volumes_Å3": {"La": 24.6, "Au": 27.3, "In": 20.9}}, "structure": {"origin_choice": 2, "cell": {"a": 4.651, "c": 11.202}, "sites": [["La", "2c", 0.25, 0.25, 0.2418], ["Au", "2a", 0.75, 0.25, 0], ["Au", "2c", 0.25, 0.25, 0.6353], ["In", "2b", 0.75, 0.25, 0.5], ["In", "2c", 0.25, 0.25, 0.8717]], "relaxed_in": "r²SCAN", "starting_structure": "a guess, made by putting other elements into a known structure and scaling its cell"}, "ground_state": {"method": "r²SCAN", "program": "our DFT code", "energy_above_hull_meV_per_atom": 20, "magnetic_order": "none"}, "notes_on_the_results": {"notes": ["The remaining notes are on the crystal's structure and ground state.", "The crystal lies 20 meV per atom above another structure of this formula, one from Alexandria in space group I4/mmm."]}, "run_times": {"this_property": ["Our DFT code, r²SCAN single point with Bader charges (10 atoms, 384 k-points): 30 s on 4 vCPUs (AMD EPYC)."]}}